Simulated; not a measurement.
{"formula": "PbIn2I6", "space_group": "R3", "property": "Bader charges", "method": {"name": "r²SCAN+rVV10, with Bader's analysis of the density", "program": "our DFT code", "known_error": "In our tests on over 100 crystals, our DFT code's and VASP's mean charges of an element differed by 0.01 e in the median, and by about 0.3 e at most, in perchlorates, where our DFT code's match a calculation with all the electrons."}, "notes": ["Sites are numbered by element in the order of the structure's list, and are given only where an element's atoms differ by 0.05 e or more.", "A Bader charge is not an oxidation state: in a salt it's usually smaller, and in an alloy it also counts how the atoms share the space.", "Our own script averages the atoms' charges, and gives any maximum of the density on a bond between two like atoms of a non-metal or metalloid to those atoms.", "The values leave out spin–orbit coupling."], "caution": "The crystal's structure or ground state is in some doubt; see the notes after the results.", "structure": {"cell": {"a": 7.955, "c": 20.086}, "sites": [["Pb", "3a", 0, 0, 0], ["In", "3a", 0, 0, 0.197], ["In", "3a", 0, 0, 0.4041], ["I", "9b", 0.0034, 0.6044, 0.9438], ["I", "9b", 0.0915, 0.3385, 0.7744]], "relaxed_in": "r²SCAN+rVV10", "starting_structure": "a calculated one from the Alexandria database"}, "values": {"mean_charges_e": {"Pb": 1.03, "In": 0.94, "I": -0.48}, "charges_of_unlike_sites_e": {"In1": 1.22, "In2": 0.66}, "mean_basin_volumes_Å3": {"Pb": 29.4, "In": 25.6, "I": 47.5}}, "ground_state": {"method": "r²SCAN+rVV10", "program": "our DFT code", "energy_above_hull_meV_per_atom": 46, "magnetic_order": "none"}, "notes_on_the_results": {"notes": ["The remaining notes are on the crystal's structure and ground state.", "Spin–orbit coupling narrows the gap in r²SCAN+rVV10 little, if at all. In our tests on such compounds of Pb, Bi or Po, that gap was typically 20 to 30% narrower than HSE06's, which may itself be too wide."]}, "run_times": {"this_property": ["Our DFT code, r²SCAN+rVV10 single point with Bader charges (9 atoms, 5×5×5 k-mesh): 46 s on 4 vCPUs (Intel Xeon)."]}}